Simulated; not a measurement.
{"formula": "Ni4B2S6O25", "space_group": "P-3", "property": "band gap and magnetic moments under pressure", "method": {"name": "r²SCAN+U (U = 2.4 eV on Ni), from cells of slightly less and more volume with the shape and atoms relaxed, at 0 K", "program": "dft", "known_error": "In our tests of r²SCAN on nine mostly stiff crystals without moments, the gap's dE/d ln V was on average 1.0 eV from the measured one and its dE/dP 7 meV per GPa, though a soft crystal's error per GPa can be many times that, and those tests say nothing of a magnet's slopes."}, "notes": ["The remaining notes are on the crystal's structure and ground state.", "In our tests on oxides of divalent Mn or Ni, the gap in r²SCAN with a U was mostly too narrow, by up to 1.8 eV.", "r²SCAN+U can choose the wrong magnetic order, or give one to a crystal that really has none."], "caution": "Some of these results are doubtful; see the notes after them.", "values": {"gap_slope_with_pressure_meV_per_GPa": null, "gap_slope_with_log_volume_eV": null, "least_direct_gap_slope_with_log_volume_eV": null, "log_moment_slope_with_log_volume": -0.02, "hydrostatic_bulk_modulus_GPa": 68.5}, "structure": {"cell": {"a": 7.945, "c": 7.464}, "sites": [["Ni", "2d", "1/3", "2/3", 0.0503], ["Ni", "2d", "1/3", "2/3", 0.4425], ["B", "2c", 0, 0, 0.1803], ["S", "6g", 0.0432, 0.3545, 0.7477], ["O", "1a", 0, 0, 0], ["O", "6g", 0.0593, 0.8648, 0.262], ["O", "6g", 0.117, 0.599, 0.2471], ["O", "6g", 0.1555, 0.429, 0.5844], ["O", "6g", 0.1593, 0.421, 0.9107]], "relaxed_in": "r²SCAN+U (U = 2.4 eV on Ni)", "starting_structure": "a calculated one from the Open Quantum Materials Database"}, "ground_state": {"method": "r²SCAN+U", "program": "dft", "energy_above_hull_meV_per_atom": 0, "band_gap_eV": 4.18, "magnetic_order": "ferromagnetic", "kind_of_order_is_decided_in_this_method": false}, "notes_on_the_results": {"notes": ["With 2% less and more volume (steps of 0.02 in ln V), and the shape and atoms relaxed, in the same magnetic order, the pressure changes by +1.42 and −1.32 GPa, which is a bulk modulus of 68.5 GPa. Each 1% of volume changes a by 0.39% and c by 0.22%.", "The r²SCAN+U gap changes by +30 meV when squeezed and by −40 meV when stretched. Those make no single slope. The squeezed side alone gives a dE/d ln V of −1.49 eV and the stretched side −1.99, and neither counts as a result.", "The least direct gap changes by +38 meV when squeezed and by −52 meV when stretched. Those make no single slope. The squeezed side alone gives a dE/d ln V of −1.90 eV and the stretched side −2.62, and neither counts as a result.", "The integral of the spin density's size, which is 0.22 μB per atom, changes by +0.04% when squeezed and by −0.04% when stretched, so d ln m/d ln V is −0.02. The net moment doesn't change.", "The remaining notes are on the crystal's structure and ground state.", "The magnetic order is undecided, since the lowest states are too close to rank with confidence."]}, "run_times": {"this_property": ["r²SCAN+U relaxation in a fixed cell, 5 runs (37 atoms, 5×5×5 k-mesh, spin-polarised): from 37 s (2 steps) to 77 s (6 steps) on 16 vCPUs (AMD EPYC), summing to 4.5 min.", "r²SCAN+U single point with band energies, 3 runs (37 atoms, 5×5×5 k-mesh, spin-polarised): from 28 s to 30 s (both of those: bands at 17 k-points) on 16 vCPUs (AMD EPYC), summing to 86 s.", "Together these used 96 vCPU-minutes."]}}